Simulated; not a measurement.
{"formula": "Ta6MoMn5", "space_group": "Cmmm", "property": "electric field gradients and quadrupole couplings", "method": {"name": "r²SCAN", "program": "dft", "known_error": "In our tests on 74 crystals, 83 quadrupole couplings of various elements lay typically 10% from the measured ones, and within 25% four times in five, though small ones can be far off."}, "notes": ["The gradients are for atoms at rest. Vzz is the tensor's principal value of largest size. A coupling is the size of eQVzz/h, for the isotope's tabulated quadrupole moment Q (Stone, IAEA, INDC(NDS)-0833, 2021). A site's number counts its element's sites in the structure's order.", "Spin–orbit coupling is left out, which can move the gradients at and beside Ta. In our tests it moved some heavy elements' by next to nothing, and Bi's in Bi₂Se₃ by over half."], "caution": "Some of these results are doubtful; see the notes after them.", "values": {"sites": {"Ta1": {"Vzz_1e21_V_per_m2": null}, "Ta2": {"Vzz_1e21_V_per_m2": null}, "Mo": {"Vzz_1e21_V_per_m2": -1.2, "asymmetry": 0.04, "isotope": "95Mo", "quadrupole_coupling_size_MHz": 0.639, "highest_NQR_line_MHz": 0.192}, "Mn1": {"Vzz_1e21_V_per_m2": -2.48, "asymmetry": 0.14, "Vzz_axis": "along c", "isotope": "55Mn", "quadrupole_coupling_size_MHz": 19.8, "highest_NQR_line_MHz": 5.91}, "Mn2": {"Vzz_1e21_V_per_m2": 1.51, "asymmetry": 0.17, "Vzz_axis": "along c", "isotope": "55Mn", "quadrupole_coupling_size_MHz": 12.0, "highest_NQR_line_MHz": 3.59}, "Mn3": {"Vzz_1e21_V_per_m2": -0.22, "asymmetry": 0.8, "Vzz_axis": "along c", "isotope": "55Mn", "quadrupole_coupling_size_MHz": 1.78, "highest_NQR_line_MHz": 0.486}}}, "structure": {"cell": {"a": 4.349, "b": 13.057, "c": 6.154}, "sites": [["Ta", "4k", 0, 0, 0.2549], ["Ta", "8n", 0, 0.3311, 0.2516], ["Mo", "2b", 0.5, 0, 0], ["Mn", "2c", 0.5, 0, 0.5], ["Mn", "4i", 0, 0.1689, 0], ["Mn", "4j", 0, 0.1673, 0.5]], "relaxed_in": "r²SCAN", "starting_structure": "a calculated one from the Alexandria database"}, "ground_state": {"method": "r²SCAN", "program": "dft", "energy_above_hull_meV_per_atom": 36, "magnetic_order": "none"}, "notes_on_the_results": {"notes": ["In 10²¹ V/m², Vzz comes out as −1.0 (asymmetry 0.57) at Ta1 and −0.62 (asymmetry 0.12) at Ta2. That isn't given as a value, since it changes much with the k-points.", "At Mn3, a coarser mesh of k-points changes the gradient by 10%.", "By Löwdin's projections, Mn1's d orbitals hold 5.97 electrons, and dxy + dx²−y² − (dxz + dyz)/2 − dz² is −0.06, with z along the axis of Vzz; Mn2's d orbitals hold 5.96 electrons, and dxy + dx²−y² − (dxz + dyz)/2 − dz² is +0.04, with z along the axis of Vzz; Mn3's d orbitals hold 5.99 electrons, and dxy + dx²−y² − (dxz + dyz)/2 − dz² is 0.00, with z along the axis of Vzz. These counts move charge from anions to cations, so they compare only between sites with like neighbours, and to about 0.03 electron. A positive imbalance makes Vzz more positive, but uneven p orbitals, which aren't counted, often outweigh it.", "At Mo, a coarser mesh of k-points may change the gradient by up to a quarter, or by 0.04 × 10²¹ V/m² where it is small.", "Where the asymmetry is near 1, Vzz's sign and axis say little."]}, "run_times": {"this_property": ["r²SCAN single point with electric field gradients (12 atoms, 1,050 k-points): 19 s on 16 vCPUs (AMD EPYC).", "r²SCAN single point with electric field gradients (12 atoms, 480 k-points): 32 s on 4 vCPUs (AMD EPYC).", "r²SCAN single point (12 atoms, 480 k-points): 47 s on 4 vCPUs (AMD EPYC).", "Together these used 10 vCPU-minutes."]}}